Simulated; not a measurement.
{"formula": "ThTaN3", "space_group": "Pm-3m", "property": "effective masses", "method": {"name": "r²SCAN without spin–orbit coupling or phonons, as the bare bands' conductivity masses, averaged over each edge's carriers at 300 K", "program": "The DFT code and BoltzTraP2 26.3.1", "known_error": "We have no test on the bands of thorium, whose masses depend strongly on the functional."}, "notes": ["The distance to the next band is the least at one k-point, among the states within 0.1 eV of the edge.", "Spin–orbit coupling splits a degenerate valence top, and in our tests on nine cubic crystals made the holes' density-of-states mass 1.8 times lighter.", "In reality an actinide's 5f bands are much changed by spin–orbit coupling and by correlation, which are left out, so the figures for any edge that is made of them are only a rough guide.", "The remaining notes are on the crystal's structure and ground state.", "A real form can lie above another if it is made at high pressure or temperature. DFT can also misrank two forms, as r²SCAN puts rutile above anatase, and hcp Co above bcc.", "The ground state's two gaps alone don't show whether spin–orbit coupling has inverted the bands.", "With spin–orbit coupling a gap in r²SCAN is usually too narrow, unless the bands are inverted, so it needn't be nearer the real one than the gap without."], "caution": "The crystal's structure or ground state is in some doubt; see the notes after the results.", "values": {"electron_mass_mₑ": 0.22, "electron_density_of_states_mass_mₑ": 1.0, "effective_density_of_conduction_states_at_300_K_per_cm3": 2.6e+19, "conduction_bottom_at": "Γ", "distance_to_the_next_conduction_band_eV": 0.0, "hole_mass_mₑ": 0.3, "hole_density_of_states_mass_mₑ": 0.56, "effective_density_of_valence_states_at_300_K_per_cm3": 1.1e+19, "valence_top_at": "Γ", "distance_to_the_next_valence_band_eV": 0.0}, "structure": {"cell": {"a": 4.044}, "sites": [["Th", "1a", 0, 0, 0], ["Ta", "1b", 0.5, 0.5, 0.5], ["N", "3c", 0, 0.5, 0.5]], "relaxed_in": "r²SCAN", "starting_structure": "a calculated one from the Materials Project"}, "ground_state": {"method": "r²SCAN", "program": "dft", "energy_above_hull_meV_per_atom": 227, "magnetic_order": "none"}, "notes_on_the_results": {"notes": ["Three bands meet at the conduction bottom, to within 5 meV.", "Three bands meet at the valence top, to within 5 meV.", "The remaining notes are on the crystal's structure and ground state.", "The crystal lies 227 meV per atom above another structure of this formula, one from the Materials Project in space group Pnma.", "In r²SCAN, a gap as narrow as this crystal's is often half the real one, or less."]}, "run_times": {"this_property": ["r²SCAN single point with band energies, 7 runs (5 atoms, 500 k-points): from 6 s (bands at 40 k-points) to 10 s (bands at 320 k-points) on 4 vCPUs (AMD EPYC), summing to 56 s.", "BoltzTraP2, band interpolation and Boltzmann transport (5 atoms, 6 bands, 472 irreducible k-points): 38 s on 4 vCPUs (AMD EPYC).", "Together these used 6.3 vCPU-minutes."]}}